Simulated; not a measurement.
{"formula": "Cs2KZnF6", "space_group": "Fm-3m", "property": "band gap", "method": {"name": "HSE06, without phonons or spin–orbit coupling", "program": "The DFT code, with its own PAW data", "known_error": "We have no test on such magnets, and in our tests on 44 magnetic insulators of 3d metals HSE06 missed the measured gap by 0.7 eV on average."}, "notes": ["The remaining notes are on the crystal's structure and ground state.", "Without a U, r²SCAN can turn an insulating oxide or halide with moments into a metal.", "r²SCAN can give a metal moments that are too large, or that the real one lacks, and can choose the wrong order."], "caution": "The crystal's structure or ground state is in some doubt; see the notes after the results.", "values": {"band_gap_eV": 0.94, "gap_type": null, "least_direct_gap_eV": null, "sizes_of_the_largest_moments_within_atomic_spheres_μB": {"Zn": 0.3, "F": 0.12}}, "structure": {"cell": {"a": 9.001}, "sites": [["Cs", "8c", 0.25, 0.25, 0.25], ["K", "4a", 0, 0, 0], ["Zn", "4b", 0.5, 0.5, 0.5], ["F", "24e", 0.2836, 0, 0]], "relaxed_in": "r²SCAN", "starting_structure": "a calculated one from the Alexandria database"}, "ground_state": {"method": "r²SCAN", "program": "dft", "energy_above_hull_meV_per_atom": 0, "band_gap_eV": 0.0, "magnetic_order": "ferromagnetic", "kind_of_order_is_decided_in_this_method": false}, "notes_on_the_results": {"notes": ["By itself the majority spin has a gap of 8.96 eV, and the minority spin one of 0.94.", "The band edges were sought over the whole zone, but the least direct gap wasn't.", "HSE06's state is the lowest that the DFT code found in a search among other orbitals, spin states and valences, in the ground state's cell and magnetic order.", "It lies 25 meV per atom below the state that HSE06 reaches without a search, which has no gap.", "Its orbitals appear to be complex ones, which carry currents even without spin–orbit coupling, since the DFT code gave up the symmetry between k and −k for them.", "Exact exchange can favour those in a structure that is held symmetric, whereas a distortion might favour real orbitals, with another gap.", "The search can miss a lower state, and doesn't try orders of the charges or orbitals that need a larger cell.", "The gap is from a k-mesh of 125 points, and changes by under 1% on one of 343.", "The structure was relaxed as a metal's, since r²SCAN leaves it no gap.", "The remaining notes are on the crystal's structure and ground state.", "The magnetic order is undecided, since the lowest states are too close to rank with confidence.", "The Zn ions lie on a symmetry axis and, by a rough count from the net moment, may have their d level partly filled. Uniform strains that split it led to no clearly lower state, but no run started from a Jahn–Teller distortion that alternates from ion to ion. So r²SCAN could have missed a gap that needs such a distortion, or an order of the orbitals or charges."]}, "run_times": {"this_property": ["HSE06 single point (10 atoms, 5×5×5 k-mesh, spin-polarised): 27 s on 16 vCPUs (Intel Xeon).", "HSE06 search for a lower state of the electrons (10 atoms, 5×5×5 k-mesh, spin-polarised): 12 min on 16 vCPUs (Intel Xeon).", "HSE06 single point with a search for the band edges (10 atoms, 5×5×5 k-mesh, spin-polarised): 4.1 min on 16 vCPUs (Intel Xeon).", "HSE06 single point with a search for the band edges, on a denser k-mesh (10 atoms, 7×7×7 k-mesh, spin-polarised): 7.3 min on 16 vCPUs (Intel Xeon).", "Together these used 6.3 vCPU-hours."]}}